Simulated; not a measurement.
{"formula": "Pd3Bi2S2", "space_group": "I2_13", "property": "electron–phonon coupling and superconductivity", "method": {"name": "Harmonic phonons and their coupling to the electrons by linear response in PBEsol, with spin–orbit coupling, and then the isotropic Eliashberg equations, with an assumed μ* of 0.13, the conventional value (arXiv:cond-mat/9604124), which we take at the phonons' root mean square energy", "program": "dft", "known_error": "In our tests on 11 heavy superconductors it gave 0.4 to 3.4 times the measured transition temperatures, and typically 0.8 times."}, "notes": ["The mesh of phonons stands for a supercell 14 Å wide. The electrons' smearing of 0.4 eV, with which the phonons were calculated, can hide a weak charge-density wave. For the sums over the Fermi surface, the phonons and their coupling were interpolated onto a much denser mesh.", "A transition temperature of zero means that none was found down to 0.1 K.", "Our own script gets the gap at 0 K, which is Δ and not 2Δ, from the isotropic transition by Mitrović's fit, the coherence length from that gap, and the penetration depth from λ and the plasma energy, as means over directions for a crystal without defects.", "It's in PBEsol since we don't run r²SCAN's linear response with spin–orbit coupling."], "caution": "Some of these results are doubtful; see the notes after them.", "structure": {"cell": {"a": 8.389}, "sites": [["Pd", "12b", 0.2814, 0, 0.25], ["Bi", "8a", 0.005, 0.005, 0.005], ["S", "8a", 0.2774, 0.2774, 0.2774]], "relaxed_in": "r²SCAN", "starting_structure": "a calculated one from the Materials Project"}, "values": {"electron_phonon_coupling_lambda": 0.4, "lambda_by_the_element_that_moves": {"Pd": 0.17, "Bi": 0.18, "S": 0.05}, "three_lowest_branches_share_of_lambda_percent": 17, "most_strongly_coupled_share_of_the_zone_that_gives_half_of_lambda_percent": 46, "superconducting_temperature_K": 0.16, "superconducting_temperature_at_other_mu_star_K": {"0.10": 0.36, "0.16": 0}, "superconducting_temperature_anisotropic_K": 0.15, "superconducting_temperature_by_mcmillans_formula_K": 0.18, "superconducting_temperature_by_allen_and_dynes_formula_K": 0.19, "superconducting_gap_meV": 0.024, "london_penetration_depth_nm": 85, "coherence_length_nm": 2800, "sommerfeld_coefficient_with_phonon_enhancement_mJ_per_K2_per_mol_of_formula_units": 6.3, "states_of_both_spins_at_fermi_level_per_eV_per_atom": 0.27, "plasma_energy_eV": 2.7, "root_mean_square_fermi_speed_1e6_m_per_s": 0.46, "coupling_weighted_logarithmic_mean_phonon_energy_meV": 8.1, "coupling_weighted_root_mean_square_phonon_energy_meV": 13, "lambda_times_mean_square_phonon_energy_meV2": 64, "phonon_energy_below_which_half_of_lambda_lies_meV": 7.4, "highest_phonon_energy_meV": 40}, "ground_state": {"method": "r²SCAN", "program": "dft", "energy_above_hull_meV_per_atom": 0, "magnetic_order": "none"}, "notes_on_the_results": {"notes": ["The values aren't for the structure given, but for the one to which it relaxes again in PBEsol without spin–orbit coupling, where its volume is 3.5% smaller.", "The anisotropic transition temperature is from equations that let the gap vary over the Fermi surface, and follow the density of states away from the Fermi level. At a quarter of that temperature, the middle 90% of the states at the Fermi level have gaps of 0.021 to 0.026 meV, a spread of 21% of their mean. With a transition under 1 K, that spread is unsure, and isn't among the values.", "With an eighth of the points on the mesh for the Fermi surface, λ comes out within 1%, and the transition within 0.1 K. The full mesh's density of states is within 3% of the converged one. The phonons' own mesh wasn't refined."]}, "run_times": {"this_property": ["PBEsol single point, 2 runs (14 atoms): 6 s (32 k-points) and 26 s (7×7×7 k-mesh) on 4 vCPUs (Intel Xeon).", "PBEsol relaxation (14 atoms, 5×5×5 k-mesh, 7 steps): 8 s on 16 vCPUs (AMD EPYC).", "PBEsol+SOC DFPT electron–phonon coupling with its ground state, Boltzmann resistivity and Eliashberg equations (14 atoms, 4×4×4 k-mesh, 2×2×2 q-mesh, 12×12×12 fine k- and q-mesh): 37 min on 60 vCPUs (Intel Xeon).", "Together these used 37 vCPU-hours."]}}